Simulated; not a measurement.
{"formula": "GdAgP4O12", "space_group": "P2_1/c", "property": "Bader charges", "method": {"name": "r²SCAN, with Bader's analysis of the density", "program": "our DFT code", "known_error": "In our tests on over 100 crystals, our DFT code's and VASP's mean charges of an element differed by 0.01 e in the median, and by about 0.3 e at most, in perchlorates, where our DFT code's match a calculation with all the electrons."}, "notes": ["Sites are numbered by element in the order of the structure's list, and are given only where an element's atoms differ by 0.05 e or more.", "A Bader charge is not an oxidation state: in a salt it's usually smaller, and in an alloy it also counts how the atoms share the space.", "Our own script averages the atoms' charges, and gives any maximum of the density on a bond between two like atoms of a non-metal or metalloid to those atoms.", "The remaining notes are on the crystal's structure and ground state.", "The gap in r²SCAN is typically 20 to 30% too narrow, by our tests.", "r²SCAN can choose the wrong magnetic order, or give one to a crystal that really has none."], "caution": "The crystal's structure or ground state is in some doubt; see the notes after the results.", "structure": {"cell": {"a": 7.245, "b": 13.103, "c": 12.149, "beta": 126.02}, "sites": [["Ag", "4e", 0.0646, 0.2249, 0.0655], ["Gd", "4e", 0.4646, 0.2175, 0.9772], ["P", "4e", 0.0066, 0.6008, 0.2532], ["P", "4e", 0.1119, 0.6146, 0.7373], ["P", "4e", 0.345, 0.6275, 0.1964], ["P", "4e", 0.4377, 0.0902, 0.702], ["O", "4e", 0.0773, 0.5136, 0.7948], ["O", "4e", 0.096, 0.6237, 0.1631], ["O", "4e", 0.1015, 0.1448, 0.896], ["O", "4e", 0.1937, 0.6066, 0.4021], ["O", "4e", 0.2005, 0.1657, 0.3], ["O", "4e", 0.2178, 0.6903, 0.8496], ["O", "4e", 0.2899, 0.5802, 0.707], ["O", "4e", 0.3334, 0.7106, 0.1086], ["O", "4e", 0.3527, 0.1615, 0.5856], ["O", "4e", 0.3579, 0.5216, 0.1363], ["O", "4e", 0.3718, 0.1091, 0.7955], ["O", "4e", 0.4785, 0.1319, 0.1539]], "relaxed_in": "r²SCAN", "starting_structure": "a calculated one from the Materials Project"}, "values": {"mean_charges_e": {"Ag": 0.76, "Gd": 2.37, "P": 3.88, "O": -1.55}, "charges_of_unlike_sites_e": {"O1": -1.61, "O2": -1.61, "O3": -1.52, "O4": -1.52, "O5": -1.53, "O6": -1.54, "O7": -1.6, "O8": -1.53, "O9": -1.53, "O10": -1.6, "O11": -1.54, "O12": -1.53}, "mean_basin_volumes_Å3": {"Ag": 19.5, "Gd": 14.2, "P": 2.8, "O": 15.3}}, "ground_state": {"method": "r²SCAN", "program": "our DFT code", "energy_above_hull_meV_per_atom": 0, "magnetic_order": "ferromagnetic", "kind_of_order_is_decided_in_this_method": false}, "notes_on_the_results": {"notes": ["The remaining notes are on the crystal's structure and ground state.", "The magnetic order is undecided, since the lowest states are too close to rank with confidence."]}, "run_times": {"this_property": ["Our DFT code, r²SCAN single point with Bader charges (72 atoms, 54 k-points, spin-polarised): 8.2 min on 16 vCPUs (Intel Xeon)."]}}